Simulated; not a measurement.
{"series": "Ions by the loss of H from MH(PF3)4, in the gas", "what_changes": "the central atom, M", "about": "These values are gathered from the members' own records, and the series may have further members that aren't given here. A pair of members is compared in the methods that have both. The methods disagree on it if two put it in opposite orders, each by more than any stated margin, and it's otherwise too close to tell if one is within that margin. Signs are counted likewise. A percentage is null where the mean size is within the margin. Agreement between methods doesn't show that they're right.", "quantities": [{"quantity": "the threshold at 0 K of dissociative attachment, with the electron on what is lost, in eV", "methods_and_checks": ["A threshold is the least energy that an electron has to bring for the parts at rest, with no barrier or resonance calculated, and a negative one means that the step gives out energy. Single points in PySCF, in a triple-zeta basis with diffuse functions (quadruple zeta for CCSD(T)), on ωB97X-D3(BJ) structures, with a shared spin–orbit shift and, unless the value is vertical, zero-point energy. A member may never have been made. Each ion has the lowest form that any start reached. Other isomers weren't searched for, and may lie lower. Thresholds of attachment aren't checked against measurements."], "members": [{"member": "e⁻ + RuH(PF3)4 → Ru(PF3)4 + H⁻", "ωB97M-V": 2.03, "PBE0-D3(BJ)": 2.15, "r²SCAN-D4": 2.11, "B2GP-PLYP-D3(BJ)": 2.08}, {"member": "e⁻ + RhH(PF3)4 → Rh(PF3)4 + H⁻", "ωB97M-V": 2.48, "PBE0-D3(BJ)": 2.51, "r²SCAN-D4": 2.44, "B2GP-PLYP-D3(BJ)": 2.69}, {"member": "e⁻ + IrH(PF3)4 → Ir(PF3)4 + H⁻", "ωB97M-V": 2.88, "PBE0-D3(BJ)": 2.89, "r²SCAN-D4": 2.78, "B2GP-PLYP-D3(BJ)": 3.01}], "agreement": {"margin": 0.05, "all methods": {"on_each_member's_sign": {"agree": 3, "disagree": 0}, "on_each_pair's_order": {"agree": 3, "disagree": 0}}, "PBE0-D3(BJ) against ωB97M-V": {"on_each_member's_sign": {"agree": 3, "disagree": 0}, "on_each_pair's_order": {"agree": 3, "disagree": 0}, "mean_difference": 0.0533, "mean_absolute_difference_as_percent_of_the_mean_size": 2.2, "mean_absolute_difference_in_changes_between_members_as_percent_of_their_mean_size": 12.9}, "r²SCAN-D4 against ωB97M-V": {"on_each_member's_sign": {"agree": 3, "disagree": 0}, "on_each_pair's_order": {"agree": 3, "disagree": 0}, "mean_difference": -0.02, "mean_absolute_difference_as_percent_of_the_mean_size": 3.0, "mean_absolute_difference_in_changes_between_members_as_percent_of_their_mean_size": 21.2}, "B2GP-PLYP-D3(BJ) against ωB97M-V": {"on_each_member's_sign": {"agree": 3, "disagree": 0}, "on_each_pair's_order": {"agree": 3, "disagree": 0}, "mean_difference": 0.13, "mean_absolute_difference_as_percent_of_the_mean_size": 5.3, "mean_absolute_difference_in_changes_between_members_as_percent_of_their_mean_size": 18.8}}}, {"quantity": "the threshold at 0 K of dissociative ionisation, in eV", "methods_and_checks": ["A threshold is the least energy that an electron has to bring for the parts at rest, with no barrier or resonance calculated, and a negative one means that the step gives out energy. Single points in PySCF, in a triple-zeta basis with diffuse functions (quadruple zeta for CCSD(T)), on ωB97X-D3(BJ) structures, with a shared spin–orbit shift and, unless the value is vertical, zero-point energy. A member may never have been made. Each ion has the lowest form that any start reached. Other isomers weren't searched for, and may lie lower. The check that follows covers only the members that are marked as within it. On 16 measured thresholds of dissociative ionisation (of halomethanes, three hydrides and three carbonyls), ωB97M-V is off by a mean of 0.25 eV (2.1%), which passes the limit of 3% that was set beforehand, as do its trends."], "members": [{"member": "e⁻ + RuH(PF3)4 → Ru(PF3)4⁺ + H + 2 e⁻", "ωB97M-V": 10.18, "PBE0-D3(BJ)": 10.16, "r²SCAN-D4": 10.28, "B2GP-PLYP-D3(BJ)": 10.4}, {"member": "e⁻ + RhH(PF3)4 → Rh(PF3)4⁺ + H + 2 e⁻", "ωB97M-V": 10.07, "PBE0-D3(BJ)": 9.98, "r²SCAN-D4": 10.06, "B2GP-PLYP-D3(BJ)": 10.15}, {"member": "e⁻ + IrH(PF3)4 → Ir(PF3)4⁺ + H + 2 e⁻", "ωB97M-V": 10.61, "PBE0-D3(BJ)": 10.5, "r²SCAN-D4": 10.52, "B2GP-PLYP-D3(BJ)": 10.51}], "agreement": {"margin": 0.05, "all methods": {"on_each_member's_sign": {"agree": 3, "disagree": 0}, "on_each_pair's_order": {"agree": 3, "disagree": 0}}, "PBE0-D3(BJ) against ωB97M-V": {"on_each_member's_sign": {"agree": 3, "disagree": 0}, "on_each_pair's_order": {"agree": 3, "disagree": 0}, "mean_difference": -0.0733, "mean_absolute_difference_as_percent_of_the_mean_size": 0.7, "mean_absolute_difference_in_changes_between_members_as_percent_of_their_mean_size": 16.7}, "r²SCAN-D4 against ωB97M-V": {"on_each_member's_sign": {"agree": 3, "disagree": 0}, "on_each_pair's_order": {"agree": 3, "disagree": 0}, "mean_difference": 0.0, "mean_absolute_difference_as_percent_of_the_mean_size": 0.6, "mean_absolute_difference_in_changes_between_members_as_percent_of_their_mean_size": 35.2}, "B2GP-PLYP-D3(BJ) against ωB97M-V": {"on_each_member's_sign": {"agree": 3, "disagree": 0}, "on_each_pair's_order": {"agree": 3, "disagree": 0}, "mean_difference": 0.0667, "mean_absolute_difference_as_percent_of_the_mean_size": 1.3, "mean_absolute_difference_in_changes_between_members_as_percent_of_their_mean_size": 59.3}}}, {"quantity": "the threshold at 0 K of dissociative attachment, with the electron on what remains, in eV", "methods_and_checks": ["A threshold is the least energy that an electron has to bring for the parts at rest, with no barrier or resonance calculated, and a negative one means that the step gives out energy. Single points in PySCF, in a triple-zeta basis with diffuse functions (quadruple zeta for CCSD(T)), on ωB97X-D3(BJ) structures, with a shared spin–orbit shift and, unless the value is vertical, zero-point energy. A member may never have been made. Each ion has the lowest form that any start reached. Other isomers weren't searched for, and may lie lower. Thresholds of attachment aren't checked against measurements."], "members": [{"member": "e⁻ + RuH(PF3)4 → Ru(PF3)4⁻ + H", "ωB97M-V": -0.11, "PBE0-D3(BJ)": -0.19, "r²SCAN-D4": -0.17, "B2GP-PLYP-D3(BJ)": -0.41}, {"member": "e⁻ + RhH(PF3)4 → Rh(PF3)4⁻ + H", "ωB97M-V": -0.64, "PBE0-D3(BJ)": -0.69, "r²SCAN-D4": -0.68, "B2GP-PLYP-D3(BJ)": -0.94}, {"member": "e⁻ + IrH(PF3)4 → Ir(PF3)4⁻ + H", "ωB97M-V": -0.36, "PBE0-D3(BJ)": -0.43, "r²SCAN-D4": -0.42, "B2GP-PLYP-D3(BJ)": -0.57}], "agreement": {"margin": 0.05, "all methods": {"on_each_member's_sign": {"agree": 3, "disagree": 0}, "on_each_pair's_order": {"agree": 3, "disagree": 0}}, "PBE0-D3(BJ) against ωB97M-V": {"on_each_member's_sign": {"agree": 3, "disagree": 0}, "on_each_pair's_order": {"agree": 3, "disagree": 0}, "mean_difference": -0.0667, "mean_absolute_difference_as_percent_of_the_mean_size": 18.0, "mean_absolute_difference_in_changes_between_members_as_percent_of_their_mean_size": 5.7}, "r²SCAN-D4 against ωB97M-V": {"on_each_member's_sign": {"agree": 3, "disagree": 0}, "on_each_pair's_order": {"agree": 3, "disagree": 0}, "mean_difference": -0.0533, "mean_absolute_difference_as_percent_of_the_mean_size": 14.4, "mean_absolute_difference_in_changes_between_members_as_percent_of_their_mean_size": 3.8}, "B2GP-PLYP-D3(BJ) against ωB97M-V": {"on_each_member's_sign": {"agree": 3, "disagree": 0}, "on_each_pair's_order": {"agree": 3, "disagree": 0}, "mean_difference": -0.27, "mean_absolute_difference_as_percent_of_the_mean_size": 73.0, "mean_absolute_difference_in_changes_between_members_as_percent_of_their_mean_size": 17.0}}}]}